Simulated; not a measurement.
{"material": "Hf on Ga₂AsP(110)", "family": "semiconductors under one contact", "design": {"semiconductor": "Ga2AsP", "face": "(110)", "contact": "Hf"}, "name": "Hf on Ga₂AsP(110)", "semiconductor": "Ga2AsP", "semiconductor_face": "(110)", "contact": "Hf", "contact_structure": "hcp", "contact_space_group": "P6_3/mmc", "spin": "none, so any magnetic order is left out", "terminating_element": null, "segregated_element": null, "method": "Periodic cells of alternating semiconductor and contact, each with two interfaces and its own orientation of the contact, which takes the strain. The learned potential PET-MAD chose each cell's endings and arrangement. Our DFT code then relaxed all but the semiconductor's middle in r²SCAN (PAW, 480 eV). A barrier joins r²SCAN's Fermi level to the bulk's HSE06 band edges through the electrostatic potential in that middle, with spin–orbit coupling in the valence edge. It and the interface energy are means of the cell's two interfaces. The interface energy is against the bulk semiconductor and the strained contact, whose strain energy is the learned potential's, at the chemical potentials given, which are in the middle of any range that is left free, and against the pure element for any added atoms. That with no reservoir has each cell at the potentials that favour it least, of those that the two crystals allow with the difference between the two mixed elements held as given. A relaxation has settled once its forces are under 0.12 eV/Å and the next step promises under 0.03 eV, or once they are under 0.35 eV/Å and two steps have gained under 0.03 eV.", "check_against_measurements": {"summary": "The calculated electron barriers were compared with 84 published values, for cleanly laid metals and a few silicides on 16 semiconductors, and their difference between two semiconductors under one contact was 0.42 eV off (root mean square), or 0.38 eV without two partly finished cases. Diamond, SiC, GaN and ZnO were then set aside, as their barriers had been 0.6 to 1.2 eV off in separate checks of changing the contact, and on the other eleven it was 0.30 eV off, against 0.58 eV for predicting none, with barriers that were 0.16 eV too low on average, and nearly 0.4 eV on ZnS, ZnTe and CdTe. The difference between two contacts on one III–V crystal was worse than predicting none, and so was that between two nitrides or other such compounds on Si or Ge. On Ge, counting a later comparison, six of the seven contacts that were calculated under 0.35 eV measure 0.49 to 0.60. The ordered alloys, InAs, GaSb, AlSb, AlP, BP, BAs, BeTe, CdSe, the polar faces of CdS, compound contacts on any of these but Si and Ge, hole barriers, interface energies and the effect of changing the face are unchecked.", "properties": {"electron barrier": {"bar": "missed, with an error in a change of 0.42 eV, against a bar of 0.40 and 1.50 for predicting no change, once two partly finished cases are counted", "least_change_taken_as_resolved": "0.45 eV"}}, "failed": {"a barrier's change between two contacts on one III–V crystal": "an error in a change of 0.22 eV, against a bar of 0.40 and 0.17 for predicting no change", "a barrier's change between two nitrides or other such compounds on Si or Ge": "an error in a change of 0.36 eV, against a bar of 0.40 and 0.26 for predicting no change"}}, "notes": ["arsenic's chemical potential is against its layers as r²SCAN relaxed them, which lie much further apart than in grey arsenic", "every interface is clean and at 0 K; the search lets the outer 3 to 4 Å of each crystal mix, which for a reactive metal can take up most or all of the contact, as that may be only 11 Å thick", "the search is short and can miss the lowest arrangement, and the barriers have no image lowering or band bending", "the k-mesh is shifted to leave out the zone's centre, so states at a band's very edge aren't sampled; a negative barrier means that the Fermi level lies in the band, and its size is rough", "VASP supplied the band edges' small steps from the k-mesh to the true extrema, and the spin–orbit shift", "the two mixed elements' chemical potentials differ as the energies of formation of GaAs and GaP do, or as nearly as the contact allows", "Ga₂AsP is an ordered crystal, which stands for the alloy with equal parts"], "caution": "Some of these results are doubtful; see the notes after them.", "electron_barrier_eV": 0.98, "hole_barrier_eV": 0.83, "hse06_band_gap_eV": 1.81, "interface_energy_J_per_m2": -0.75, "interface_energy_with_no_reservoir_J_per_m2": -0.66, "values_are": "means over the cells", "cells_without_a_result": 0, "barrier_standard_error_eV": 0.11, "barrier_standard_error_is": "from these cells' scatter", "chemical_potentials_against_the_elements_eV": {"Ga": -0.44, "As": -0.44, "P": -0.59, "Hf": 0.0}, "cells": [{"contact_face": "(10-10)", "contact_strains_percent": [6.5, -4.5], "area_angstrom2": 65.6, "formula": "As21Ga42Hf43P24", "electron_barrier_eV": 1.05, "hole_barrier_eV": 0.75, "interface_energy_J_per_m2": -1.2, "rough_electron_barriers_at_the_semiconductors_upper_and_lower_faces_from_the_field_in_its_middle_eV": [0.92, 1.19], "k_mesh": [4, 4, 1], "largest_force_eV_per_angstrom": 0.085, "relaxation_settled": true, "thickest_mixed_layer_angstrom": 4.7, "contact_atoms": 43, "contact_atoms_over_3.6_angstrom_from_the_semiconductors": 13, "structure_from_the_learned_potential": {"lattice_angstrom": [[3.93, 5.561, 0.0], [-7.861, 5.561, 0.0], [-1.209, -1.815, 41.801]], "species": ["Hf", "Hf", "Hf", "Hf", "P", "Hf", "Hf", "Hf", "P", "Ga", "Ga", "P", "Hf", "Hf", "Hf", "As", "Ga", "Hf", "Hf", "Ga", "As", "Ga", "As", "Ga", "P", "Ga", "Ga", "P", "P", "Ga", "Ga", "Ga", "As", "Ga", "As", "As", "Ga", "P", "Ga", "P", "Ga", "P", "As", "Ga", "As", "Ga", "As", "Ga", "Ga", "P", "Ga", "P", "Ga", "P", "As", "Ga", "As", "Ga", "As", "Ga", "Ga", "P", "Ga", "P", "Ga", "P", "As", "Ga", "As", "Ga", "As", "Ga", "Ga", "P", "Ga", "P", "Ga", "P", "As", "As", "As", "Ga", "Ga", "Ga", "Ga", "Ga", "P", "Ga", "P", "P", "Hf", "As", "As", "Ga", "Ga", "Ga", "Hf", "Hf", "Hf", "P", "Hf", "Hf", "Hf", "As", "P", "P", "Hf", "Hf", "Hf", "Hf", "Hf", "Hf", "Hf", "Hf", "Hf", "Hf", "Hf", "Hf", "Hf", "Hf", "Hf", "Hf", "Hf", "Hf", "Hf", "Hf", "Hf", "Hf", "Hf", "Hf"], "cartesian_positions_angstrom": [[-3.942, 8.077, -17.234], [-2.188, 1.945, -17.173], [-5.844, 5.348, -16.884], [-0.038, 4.709, -16.837], [0.468, 2.139, -16.576], [-3.048, 4.712, -16.336], [-1.05, 7.658, -15.999], [3.409, 5.518, -15.542], [-4.238, 6.668, -15.079], [-3.15, 8.945, -14.876], [1.034, 6.016, -14.735], [-1.31, 5.464, -14.502], [-5.941, 8.515, -14.388], [-1.176, 2.846, -14.36], [-5.223, 4.798, -13.707], [-7.328, 6.496, -13.199], [0.092, 7.911, -13.141], [-2.634, 7.113, -12.824], [2.07, 5.976, -12.165], [-3.695, 9.631, -12.219], [0.424, 3.958, -12.006], [-5.503, 7.815, -11.659], [-3.602, 4.795, -11.706], [-1.862, 3.141, -11.55], [-2.038, 7.084, -10.027], [-0.109, 5.708, -9.983], [-3.94, 11.006, -9.957], [1.982, 7.036, -9.794], [-5.934, 6.822, -9.628], [-3.883, 5.695, -9.513], [-1.959, 8.291, -7.957], [-5.929, 8.306, -7.808], [0.019, 4.237, -7.966], [-1.904, 2.773, -7.757], [-3.951, 9.701, -7.903], [-3.904, 4.112, -7.75], [-3.922, 5.628, -5.853], [-1.968, 6.968, -5.943], [0.014, 0.017, -5.908], [-5.909, 6.946, -5.877], [-0.017, 5.61, -5.915], [1.985, 6.918, -5.884], [-3.93, 4.171, -3.931], [-1.965, 8.293, -3.931], [-3.93, 9.732, -3.931], [-5.896, 8.293, -3.931], [0.0, 4.171, -3.931], [-1.965, 2.732, -3.931], [-3.93, 5.61, -1.965], [-1.965, 6.951, -1.965], [0.0, 0.049, -1.965], [-5.896, 6.951, -1.965], [0.0, 5.61, -1.965], [1.965, 6.951, -1.965], [-3.93, 4.171, 0.0], [-1.965, 8.293, 0.0], [-3.93, 9.732, 0.0], [-5.896, 8.293, 0.0], [0.0, 4.171, 0.0], [-1.965, 2.732, 0.0], [-3.93, 5.61, 1.965], [-1.965, 6.951, 1.965], [0.0, 0.049, 1.965], [-5.896, 6.951, 1.965], [0.0, 5.61, 1.965], [1.965, 6.951, 1.965], [-3.93, 4.171, 3.931], [-1.965, 8.293, 3.931], [-3.93, 9.732, 3.931], [-5.896, 8.293, 3.931], [0.0, 4.171, 3.931], [-1.965, 2.732, 3.931], [-3.932, 5.595, 5.909], [-1.985, 6.967, 5.933], [0.02, 0.036, 5.916], [-5.874, 6.953, 5.898], [-0.031, 5.624, 5.854], [1.95, 6.911, 5.863], [-0.039, 4.012, 7.687], [-3.946, 4.172, 7.913], [-3.898, 9.826, 7.962], [-5.797, 8.331, 7.834], [-2.064, 2.656, 7.818], [-1.992, 8.319, 7.912], [0.061, 5.368, 9.572], [-3.992, 5.583, 9.914], [-5.842, 7.077, 9.823], [-3.904, 11.273, 9.981], [1.904, 6.958, 9.792], [-1.953, 6.906, 9.89], [0.17, 7.123, 11.685], [-0.088, 4.296, 11.827], [-4.428, 4.276, 12.03], [-5.464, 7.91, 12.041], [-2.451, 7.902, 12.125], [-3.797, 10.374, 12.239], [-2.192, 4.401, 13.483], [-0.043, 2.034, 13.595], [1.393, 4.951, 13.931], [1.371, 7.486, 13.866], [-5.462, 5.65, 14.315], [-3.972, 8.537, 14.287], [-1.024, 7.78, 14.654], [3.691, 5.491, 15.285], [-2.807, 5.986, 15.34], [1.564, 2.742, 15.437], [-0.539, 4.355, 16.22], [1.47, 7.064, 16.44], [-2.45, 9.652, 16.795], [-4.433, 7.135, 16.992], [-1.467, 6.99, 17.567], [2.384, 4.296, 17.374], [-3.52, 4.22, 17.177], [0.472, 1.441, 17.414], [0.523, 5.661, 19.283], [-3.414, 8.561, 19.462], [-1.469, 2.991, 19.11], [-5.398, 5.58, 19.333], [-2.443, 5.684, 20.156], [1.447, 2.826, 20.034], [-0.452, 8.436, 20.112], [3.426, 5.744, 20.175], [-0.41, 4.29, 21.995], [-4.466, 7.07, 21.918], [1.427, 7.14, 22.046], [-2.273, 9.956, 22.096], [-3.262, 4.428, 22.986], [0.387, 1.4, 22.869], [-1.606, 7.074, 22.94], [2.517, 4.222, 22.88]]}, "structure_relaxed_in_r2scan": {"lattice_angstrom": [[3.93, 5.561, 0.0], [-7.861, 5.561, 0.0], [-1.219, -1.8, 41.751]], "species": ["Hf", "Hf", "Hf", "Hf", "P", "Hf", "Hf", "Hf", "P", "Ga", "Ga", "P", "Hf", "Hf", "Hf", "As", "Ga", "Hf", "Hf", "Ga", "As", "Ga", "As", "Ga", "P", "Ga", "Ga", "P", "P", "Ga", "Ga", "Ga", "As", "Ga", "As", "As", "Ga", "P", "Ga", "P", "Ga", "P", "As", "Ga", "As", "Ga", "As", "Ga", "Ga", "P", "Ga", "P", "Ga", "P", "As", "Ga", "As", "Ga", "As", "Ga", "Ga", "P", "Ga", "P", "Ga", "P", "As", "Ga", "As", "Ga", "As", "Ga", "Ga", "P", "Ga", "P", "Ga", "P", "As", "As", "As", "Ga", "Ga", "Ga", "Ga", "Ga", "P", "Ga", "P", "P", "Hf", "As", "As", "Ga", "Ga", "Ga", "Hf", "Hf", "Hf", "P", "Hf", "Hf", "Hf", "As", "P", "P", "Hf", "Hf", "Hf", "Hf", "Hf", "Hf", "Hf", "Hf", "Hf", "Hf", "Hf", "Hf", "Hf", "Hf", "Hf", "Hf", "Hf", "Hf", "Hf", "Hf", "Hf", "Hf", "Hf", "Hf"], "cartesian_positions_angstrom": [[-3.682, 7.869, -17.208], [-2.556, 1.735, -17.219], [-6.014, 5.394, -16.693], [-0.308, 4.654, -16.798], [0.065, 1.95, -16.735], [-3.183, 4.545, -16.436], [-1.03, 7.715, -15.532], [2.867, 5.028, -16.344], [-4.214, 6.516, -15.088], [-3.397, 9.069, -14.727], [0.925, 5.718, -14.636], [-1.472, 5.276, -14.493], [-6.155, 8.191, -14.818], [-1.421, 2.571, -14.473], [-5.126, 4.721, -13.503], [-7.568, 5.992, -13.863], [0.09, 7.691, -12.836], [-2.735, 7.073, -12.764], [2.03, 5.697, -12.078], [-3.369, 9.589, -11.766], [0.543, 3.593, -12.53], [-5.308, 7.825, -11.84], [-3.294, 4.631, -11.634], [-1.613, 2.899, -11.555], [-2.062, 7.183, -9.928], [-0.106, 5.921, -10.247], [-3.752, 11.161, -9.834], [2.165, 7.005, -9.732], [-5.784, 6.962, -9.701], [-3.826, 5.689, -9.523], [-1.968, 8.338, -7.867], [-5.914, 8.396, -7.841], [0.03, 4.333, -8.071], [-1.846, 2.823, -7.736], [-3.911, 9.781, -7.838], [-3.887, 4.126, -7.73], [-3.915, 5.649, -5.853], [-1.945, 6.966, -5.908], [0.035, 0.073, -5.877], [-5.884, 6.996, -5.896], [0.011, 5.597, -5.961], [1.996, 6.946, -5.87], [-3.93, 4.171, -3.931], [-1.965, 8.293, -3.931], [-3.93, 9.732, -3.931], [-5.896, 8.293, -3.931], [0.0, 4.171, -3.931], [-1.965, 2.732, -3.931], [-3.93, 5.61, -1.965], [-1.965, 6.951, -1.965], [0.0, 0.049, -1.965], [-5.896, 6.951, -1.965], [0.0, 5.61, -1.965], [1.965, 6.951, -1.965], [-3.93, 4.171, 0.0], [-1.965, 8.293, 0.0], [-3.93, 9.732, 0.0], [-5.896, 8.293, 0.0], [0.0, 4.171, 0.0], [-1.965, 2.732, 0.0], [-3.93, 5.61, 1.965], [-1.965, 6.951, 1.965], [0.0, 0.049, 1.965], [-5.896, 6.951, 1.965], [0.0, 5.61, 1.965], [1.965, 6.951, 1.965], [-3.93, 4.171, 3.931], [-1.965, 8.293, 3.931], [-3.93, 9.732, 3.931], [-5.896, 8.293, 3.931], [0.0, 4.171, 3.931], [-1.965, 2.732, 3.931], [-3.939, 5.612, 5.902], [-1.982, 6.978, 5.928], [0.011, 0.044, 5.912], [-5.886, 6.966, 5.906], [-0.037, 5.624, 5.855], [1.942, 6.919, 5.859], [-0.049, 4.019, 7.691], [-3.949, 4.204, 7.9], [-3.916, 9.817, 7.933], [-5.82, 8.319, 7.869], [-2.078, 2.665, 7.814], [-1.989, 8.331, 7.912], [-0.031, 5.404, 9.57], [-3.982, 5.643, 9.884], [-5.878, 7.069, 9.872], [-3.93, 11.238, 9.972], [1.876, 6.938, 9.768], [-1.974, 6.986, 9.906], [0.173, 7.146, 11.666], [-0.17, 4.361, 11.866], [-4.239, 4.322, 11.978], [-5.438, 7.83, 12.116], [-2.355, 8.262, 12.096], [-3.973, 10.347, 12.223], [-2.188, 4.26, 13.629], [-0.047, 2.058, 13.672], [1.488, 4.856, 13.884], [1.346, 7.35, 13.821], [-5.414, 5.675, 14.295], [-3.889, 8.491, 14.342], [-0.972, 7.86, 14.69], [3.771, 5.477, 15.28], [-2.774, 6.05, 15.302], [1.644, 2.681, 15.453], [-0.452, 4.26, 16.265], [1.601, 7.105, 16.357], [-2.347, 9.652, 16.804], [-4.384, 7.116, 17.08], [-1.347, 6.964, 17.552], [2.451, 4.298, 17.32], [-3.434, 4.236, 17.073], [0.515, 1.389, 17.461], [0.626, 5.642, 19.331], [-3.463, 8.681, 19.522], [-1.468, 3.006, 19.147], [-5.311, 5.465, 19.339], [-2.353, 5.758, 20.072], [1.483, 2.783, 19.966], [-0.447, 8.364, 20.107], [3.539, 5.914, 20.285], [-0.37, 4.161, 21.916], [-4.564, 6.994, 21.88], [1.298, 7.013, 22.19], [-2.234, 9.902, 22.15], [-3.218, 4.358, 22.777], [0.447, 1.36, 23.182], [-1.797, 6.96, 22.974], [2.635, 4.238, 22.665]]}}, {"contact_face": "(10-11)", "contact_strains_percent": [0.3, -1.4], "area_angstrom2": 109.3, "formula": "As35Ga66Hf69P35", "electron_barrier_eV": 0.94, "hole_barrier_eV": 0.87, "interface_energy_J_per_m2": -0.63, "rough_electron_barriers_at_the_semiconductors_upper_and_lower_faces_from_the_field_in_its_middle_eV": [1.07, 0.8], "depth_of_the_deepest_atom_whose_bonding_differs_from_the_bulks_angstrom": 3.9, "k_mesh": [4, 2, 1], "largest_force_eV_per_angstrom": 0.061, "relaxation_settled": true, "thickest_mixed_layer_angstrom": 3.4, "contact_atoms": 69, "contact_atoms_over_3.6_angstrom_from_the_semiconductors": 26, "structure_from_the_learned_potential": {"lattice_angstrom": [[-7.861, 5.561, 0.0], [-3.93, -11.122, 0.0], [-2.022, 1.293, 39.97]], "species": ["Hf", "Hf", "Hf", "Hf", "Hf", "Hf", "Hf", "Hf", "Hf", "Hf", "Hf", "Hf", "P", "Ga", "P", "P", "Ga", "Ga", "Hf", "Hf", "Hf", "Hf", "Hf", "Hf", "P", "Hf", "P", "Hf", "Ga", "As", "As", "As", "Ga", "Ga", "As", "As", "Ga", "Ga", "P", "P", "P", "Ga", "Ga", "Ga", "P", "Ga", "P", "Ga", "Ga", "Ga", "Ga", "Ga", "Ga", "As", "As", "As", "As", "As", "Ga", "P", "Ga", "P", "Ga", "P", "Ga", "P", "Ga", "P", "As", "Ga", "As", "Ga", "As", "Ga", "As", "Ga", "As", "Ga", "Ga", "P", "Ga", "P", "Ga", "P", "Ga", "P", "Ga", "P", "As", "Ga", "As", "Ga", "As", "Ga", "As", "Ga", "As", "Ga", "Ga", "P", "Ga", "P", "Ga", "P", "Ga", "P", "Ga", "P", "As", "Ga", "As", "Ga", "As", "Ga", "As", "Ga", "As", "Ga", "Ga", "P", "Ga", "P", "Ga", "P", "Ga", "P", "Ga", "P", "As", "As", "As", "As", "As", "Ga", "Ga", "Ga", "Ga", "Ga", "Ga", "Ga", "Ga", "P", "Ga", "P", "Ga", "Hf", "P", "P", "P", "Hf", "As", "Ga", "Hf", "Hf", "Hf", "Hf", "Hf", "Hf", "Hf", "Hf", "As", "Hf", "As", "Ga", "As", "As", "Hf", "Hf", "Ga", "Hf", "Hf", "Hf", "Hf", "Hf", "Hf", "Hf", "Hf", "Hf", "Hf", "Hf", "Hf", "Hf", "Hf", "Hf", "Hf", "Hf", "Hf", "Hf", "Hf", "Hf", "Hf", "Hf", "Hf", "Hf", "Hf", "Hf", "Hf", "Hf", "Hf", "Hf", "Hf", "Hf", "Hf", "Hf", "Hf"], "cartesian_positions_angstrom": [[-6.472, 4.407, -17.27], [-4.085, 2.447, -17.339], [-6.002, -3.013, -17.156], [-1.369, 0.706, -17.126], [-3.476, -4.848, -16.856], [-8.624, -1.013, -16.591], [-4.013, -0.588, -16.913], [-1.54, -2.521, -16.796], [-6.783, -5.896, -16.627], [-3.987, -7.81, -16.449], [-9.386, -4.004, -16.306], [-6.72, 1.542, -16.22], [-6.407, -8.297, -15.376], [-6.05, -1.035, -15.291], [-5.323, -4.46, -15.102], [-2.111, -0.752, -15.03], [-7.622, 3.914, -14.862], [-1.736, -4.361, -14.616], [-8.787, -6.808, -14.527], [-3.95, -2.509, -14.227], [-7.324, -3.241, -14.177], [-4.317, -10.01, -14.111], [-3.789, 0.927, -14.181], [-10.114, -1.704, -14.011], [-5.972, 2.121, -13.701], [-5.47, -6.61, -13.785], [-9.613, -4.344, -13.632], [-7.444, 0.109, -13.467], [-1.945, -2.799, -12.106], [-4.019, -0.982, -12.006], [-8.007, 4.517, -11.969], [-7.625, -6.904, -11.939], [-5.995, -8.923, -11.91], [-5.752, -2.851, -11.907], [-3.909, -7.135, -11.75], [-8.027, -1.661, -11.689], [-5.984, 3.158, -11.597], [-9.928, -3.191, -11.507], [-1.985, -4.092, -9.99], [-5.918, 1.482, -9.868], [-5.798, -4.112, -9.856], [-7.7, -5.538, -9.874], [-3.885, -5.51, -9.836], [-7.904, 0.122, -9.836], [-1.978, 1.398, -9.71], [-3.941, 0.106, -9.803], [-9.809, -4.403, -9.611], [-0.103, -0.027, -9.753], [-1.99, -2.866, -7.907], [-5.882, -2.824, -7.861], [-9.806, -2.829, -7.813], [-5.887, 2.734, -7.833], [-5.882, -8.357, -7.796], [-7.85, -1.372, -7.895], [-3.938, -1.389, -7.89], [-3.901, -6.946, -7.866], [-7.836, -6.948, -7.882], [-7.886, 4.104, -7.824], [-7.856, -5.517, -5.896], [-5.887, 1.378, -5.894], [-7.865, 0.05, -5.895], [-9.822, -4.184, -5.877], [-3.925, -5.517, -5.888], [-1.959, 1.382, -5.882], [-3.922, 0.04, -5.896], [-5.896, -4.172, -5.905], [-3.935, -11.084, -5.886], [-1.975, -4.176, -5.916], [-7.861, -6.951, -3.931], [-5.896, 2.732, -3.931], [-7.861, -1.39, -3.931], [-9.826, -2.83, -3.931], [-3.93, -6.951, -3.931], [-5.896, -8.391, -3.931], [-3.93, -1.39, -3.931], [-5.896, -2.83, -3.931], [-7.861, 4.171, -3.931], [-1.965, -2.83, -3.931], [-7.861, -5.512, -1.965], [-5.896, 1.39, -1.965], [-7.861, 0.049, -1.965], [-9.826, -4.171, -1.965], [-3.93, -5.512, -1.965], [-1.965, 1.39, -1.965], [-3.93, 0.049, -1.965], [-5.896, -4.171, -1.965], [-3.93, -11.073, -1.965], [-1.965, -4.171, -1.965], [-7.861, -6.951, 0.0], [-5.896, 2.732, 0.0], [-7.861, -1.39, 0.0], [-9.826, -2.83, 0.0], [-3.93, -6.951, 0.0], [-5.896, -8.391, 0.0], [-3.93, -1.39, 0.0], [-5.896, -2.83, 0.0], [-7.861, 4.171, 0.0], [-1.965, -2.83, 0.0], [-7.861, -5.512, 1.965], [-5.896, 1.39, 1.965], [-7.861, 0.049, 1.965], [-9.826, -4.171, 1.965], [-3.93, -5.512, 1.965], [-1.965, 1.39, 1.965], [-3.93, 0.049, 1.965], [-5.896, -4.171, 1.965], [-3.93, -11.073, 1.965], [-1.965, -4.171, 1.965], [-7.861, -6.951, 3.931], [-5.896, 2.732, 3.931], [-7.861, -1.39, 3.931], [-9.826, -2.83, 3.931], [-3.93, -6.951, 3.931], [-5.896, -8.391, 3.931], [-3.93, -1.39, 3.931], [-5.896, -2.83, 3.931], [-7.861, 4.171, 3.931], [-1.965, -2.83, 3.931], [-7.882, -5.5, 5.842], [-5.908, 1.456, 5.985], [-7.815, 0.096, 5.848], [-9.852, -4.178, 5.899], [-3.922, -5.5, 5.839], [-1.932, 1.363, 5.887], [-3.957, 0.109, 5.875], [-5.912, -4.187, 5.937], [-3.935, -11.144, 5.96], [-1.968, -4.165, 5.882], [-7.954, -7.138, 7.619], [-3.9, -6.841, 7.815], [-7.884, -1.322, 7.833], [-4.022, -1.4, 7.88], [-7.868, 4.166, 7.999], [-5.846, -8.35, 7.778], [-9.787, -2.795, 7.818], [-1.932, -2.921, 7.897], [-5.966, -2.838, 7.923], [-5.966, 2.473, 8.294], [-3.573, -4.892, 9.344], [-7.516, -5.86, 9.515], [-4.8, -0.098, 9.779], [-9.387, -4.047, 9.832], [-7.502, -0.374, 10.014], [-5.434, -9.293, 9.903], [-0.711, -0.42, 10.15], [-3.083, -2.413, 10.489], [-5.666, -3.411, 10.45], [-8.572, 2.301, 10.827], [-8.221, -7.829, 10.996], [-6.182, 1.695, 11.19], [-3.266, -6.382, 11.284], [-8.677, -2.246, 11.323], [-5.79, -7.272, 11.484], [-11.199, -3.84, 11.612], [-3.077, 0.67, 11.697], [-7.635, -4.748, 11.887], [-6.076, -1.517, 12.276], [-8.995, 0.327, 12.524], [-4.524, -4.178, 12.861], [-0.527, -1.244, 12.732], [-3.133, -1.843, 13.176], [-4.484, 3.272, 13.465], [-9.955, -5.455, 13.441], [-5.368, -9.245, 13.485], [-5.034, 0.577, 13.786], [-6.241, -5.985, 13.879], [-3.608, -6.964, 13.859], [-8.682, -2.793, 13.966], [-7.267, 2.162, 13.912], [-1.989, -3.634, 15.123], [-7.26, -0.234, 15.344], [-11.264, -3.976, 15.435], [-4.672, -1.985, 15.442], [-8.443, -5.767, 15.666], [-6.11, -7.885, 15.841], [-2.463, 0.085, 15.34], [-7.52, 4.124, 15.838], [-4.684, -5.04, 16.026], [-5.1, 2.162, 16.105], [-7.143, -3.18, 16.404], [-9.84, -1.336, 16.267], [-9.522, -3.849, 18.044], [-7.594, 1.739, 17.87], [-6.814, -5.716, 18.176], [-4.898, -0.198, 17.934], [-4.224, -7.464, 18.166], [-2.344, -1.955, 17.73], [-7.791, -1.27, 18.611], [-5.775, 4.214, 18.367], [-5.048, -3.205, 18.514], [-3.112, 2.315, 18.477], [-2.499, -4.954, 18.508], [-0.629, 0.52, 18.175], [-7.433, -3.734, 20.542], [-5.479, 1.809, 20.273], [-4.777, -5.54, 20.701], [-2.88, -0.039, 20.395], [-10.128, -1.769, 20.677], [-8.166, 3.713, 20.335], [-5.659, -1.29, 20.851], [-7.663, -6.759, 20.827], [-3.048, -3.111, 20.966], [-5.05, -8.624, 20.84], [-8.338, 0.728, 21.002], [-10.297, -4.901, 20.701]]}, "structure_relaxed_in_r2scan": {"lattice_angstrom": [[-7.861, 5.561, 0.0], [-3.93, -11.122, 0.0], [-1.969, 1.301, 39.971]], "species": ["Hf", "Hf", "Hf", "Hf", "Hf", "Hf", "Hf", "Hf", "Hf", "Hf", "Hf", "Hf", "P", "Ga", "P", "P", "Ga", "Ga", "Hf", "Hf", "Hf", "Hf", "Hf", "Hf", "P", "Hf", "P", "Hf", "Ga", "As", "As", "As", "Ga", "Ga", "As", "As", "Ga", "Ga", "P", "P", "P", "Ga", "Ga", "Ga", "P", "Ga", "P", "Ga", "Ga", "Ga", "Ga", "Ga", "Ga", "As", "As", "As", "As", "As", "Ga", "P", "Ga", "P", "Ga", "P", "Ga", "P", "Ga", "P", "As", "Ga", "As", "Ga", "As", "Ga", "As", "Ga", "As", "Ga", "Ga", "P", "Ga", "P", "Ga", "P", "Ga", "P", "Ga", "P", "As", "Ga", "As", "Ga", "As", "Ga", "As", "Ga", "As", "Ga", "Ga", "P", "Ga", "P", "Ga", "P", "Ga", "P", "Ga", "P", "As", "Ga", "As", "Ga", "As", "Ga", "As", "Ga", "As", "Ga", "Ga", "P", "Ga", "P", "Ga", "P", "Ga", "P", "Ga", "P", "As", "As", "As", "As", "As", "Ga", "Ga", "Ga", "Ga", "Ga", "Ga", "Ga", "Ga", "P", "Ga", "P", "Ga", "Hf", "P", "P", "P", "Hf", "As", "Ga", "Hf", "Hf", "Hf", "Hf", "Hf", "Hf", "Hf", "Hf", "As", "Hf", "As", "Ga", "As", "As", "Hf", "Hf", "Ga", "Hf", "Hf", "Hf", "Hf", "Hf", "Hf", "Hf", "Hf", "Hf", "Hf", "Hf", "Hf", "Hf", "Hf", "Hf", "Hf", "Hf", "Hf", "Hf", "Hf", "Hf", "Hf", "Hf", "Hf", "Hf", "Hf", "Hf", "Hf", "Hf", "Hf", "Hf", "Hf", "Hf", "Hf", "Hf", "Hf"], "cartesian_positions_angstrom": [[-6.501, 4.42, -17.26], [-4.094, 2.497, -17.336], [-6.003, -2.968, -17.131], [-1.354, 0.684, -17.126], [-3.499, -4.874, -16.819], [-8.618, -1.0, -16.541], [-4.055, -0.52, -16.957], [-1.566, -2.502, -16.815], [-6.797, -5.858, -16.635], [-4.036, -7.813, -16.434], [-9.399, -3.978, -16.316], [-6.757, 1.558, -16.305], [-6.469, -8.257, -15.361], [-6.051, -0.961, -15.243], [-5.348, -4.451, -15.084], [-2.147, -0.742, -15.035], [-7.62, 3.845, -14.825], [-1.803, -4.325, -14.614], [-8.766, -6.801, -14.532], [-4.018, -2.47, -14.243], [-7.339, -3.172, -14.19], [-4.252, -10.067, -14.114], [-3.816, 0.921, -14.174], [-10.143, -1.699, -14.026], [-5.979, 2.132, -13.717], [-5.425, -6.613, -13.804], [-9.574, -4.345, -13.606], [-7.516, 0.191, -13.479], [-1.881, -2.857, -12.116], [-3.926, -1.083, -11.958], [-7.993, 4.519, -11.946], [-7.615, -6.937, -11.949], [-5.968, -8.922, -11.926], [-5.762, -2.851, -11.887], [-3.93, -7.149, -11.711], [-8.032, -1.617, -11.703], [-5.973, 3.144, -11.596], [-9.926, -3.171, -11.527], [-1.964, -4.093, -9.971], [-5.914, 1.462, -9.867], [-5.81, -4.124, -9.854], [-7.711, -5.55, -9.896], [-3.872, -5.507, -9.849], [-7.9, 0.103, -9.845], [-1.979, 1.397, -9.712], [-3.936, 0.099, -9.806], [-9.813, -4.398, -9.631], [-0.11, -0.018, -9.746], [-1.989, -2.86, -7.907], [-5.883, -2.836, -7.865], [-9.806, -2.837, -7.826], [-5.882, 2.722, -7.842], [-5.879, -8.355, -7.808], [-7.848, -1.379, -7.892], [-3.94, -1.389, -7.88], [-3.898, -6.941, -7.868], [-7.839, -6.948, -7.885], [-7.878, 4.106, -7.817], [-7.855, -5.518, -5.904], [-5.886, 1.38, -5.889], [-7.863, 0.046, -5.904], [-9.82, -4.179, -5.876], [-3.924, -5.517, -5.893], [-1.956, 1.388, -5.882], [-3.919, 0.042, -5.899], [-5.894, -4.172, -5.898], [-3.93, -11.08, -5.891], [-1.973, -4.172, -5.911], [-7.861, -6.951, -3.931], [-5.896, 2.732, -3.931], [-7.861, -1.39, -3.931], [-9.826, -2.83, -3.931], [-3.93, -6.951, -3.931], [-5.896, -8.391, -3.931], [-3.93, -1.39, -3.931], [-5.896, -2.83, -3.931], [-7.861, 4.171, -3.931], [-1.965, -2.83, -3.931], [-7.861, -5.512, -1.965], [-5.896, 1.39, -1.965], [-7.861, 0.049, -1.965], [-9.826, -4.171, -1.965], [-3.93, -5.512, -1.965], [-1.965, 1.39, -1.965], [-3.93, 0.049, -1.965], [-5.896, -4.171, -1.965], [-3.93, -11.073, -1.965], [-1.965, -4.171, -1.965], [-7.861, -6.951, 0.0], [-5.896, 2.732, 0.0], [-7.861, -1.39, 0.0], [-9.826, -2.83, 0.0], [-3.93, -6.951, 0.0], [-5.896, -8.391, 0.0], [-3.93, -1.39, 0.0], [-5.896, -2.83, 0.0], [-7.861, 4.171, 0.0], [-1.965, -2.83, 0.0], [-7.861, -5.512, 1.965], [-5.896, 1.39, 1.965], [-7.861, 0.049, 1.965], [-9.826, -4.171, 1.965], [-3.93, -5.512, 1.965], [-1.965, 1.39, 1.965], [-3.93, 0.049, 1.965], [-5.896, -4.171, 1.965], [-3.93, -11.073, 1.965], [-1.965, -4.171, 1.965], [-7.861, -6.951, 3.931], [-5.896, 2.732, 3.931], [-7.861, -1.39, 3.931], [-9.826, -2.83, 3.931], [-3.93, -6.951, 3.931], [-5.896, -8.391, 3.931], [-3.93, -1.39, 3.931], [-5.896, -2.83, 3.931], [-7.861, 4.171, 3.931], [-1.965, -2.83, 3.931], [-7.882, -5.495, 5.847], [-5.908, 1.474, 5.983], [-7.806, 0.104, 5.856], [-9.854, -4.178, 5.883], [-3.905, -5.495, 5.835], [-1.926, 1.375, 5.882], [-3.958, 0.131, 5.873], [-5.904, -4.2, 5.906], [-3.934, -11.136, 5.959], [-1.956, -4.16, 5.878], [-7.956, -7.131, 7.614], [-3.88, -6.812, 7.828], [-7.863, -1.347, 7.82], [-4.019, -1.376, 7.847], [-7.904, 4.168, 7.993], [-5.829, -8.316, 7.776], [-9.789, -2.795, 7.808], [-1.983, -2.908, 7.906], [-5.936, -2.862, 7.903], [-5.982, 2.486, 8.326], [-3.492, -4.87, 9.382], [-7.566, -5.839, 9.515], [-4.795, -0.127, 9.784], [-9.418, -4.056, 9.821], [-7.522, -0.353, 9.987], [-5.441, -9.271, 9.892], [-0.659, -0.354, 10.166], [-3.099, -2.374, 10.531], [-5.615, -3.4, 10.441], [-8.585, 2.384, 10.846], [-8.264, -7.862, 10.988], [-6.224, 1.687, 11.222], [-3.38, -6.352, 11.327], [-8.694, -2.215, 11.278], [-5.84, -7.298, 11.503], [-11.18, -3.808, 11.648], [-3.103, 0.696, 11.701], [-7.662, -4.703, 11.864], [-6.062, -1.495, 12.238], [-9.039, 0.332, 12.472], [-4.606, -4.128, 12.937], [-0.552, -1.206, 12.757], [-3.159, -1.814, 13.206], [-4.488, 3.219, 13.474], [-9.947, -5.459, 13.429], [-5.385, -9.256, 13.488], [-5.071, 0.561, 13.81], [-6.282, -5.988, 13.882], [-3.577, -6.952, 13.885], [-8.644, -2.806, 13.916], [-7.258, 2.159, 13.897], [-2.054, -3.591, 15.126], [-7.342, -0.246, 15.337], [-11.287, -4.029, 15.427], [-4.679, -1.958, 15.482], [-8.495, -5.812, 15.695], [-6.079, -7.878, 15.826], [-2.449, 0.119, 15.446], [-7.539, 4.074, 15.887], [-4.676, -5.065, 16.061], [-5.131, 2.121, 16.147], [-7.13, -3.247, 16.386], [-9.8, -1.509, 16.332], [-9.475, -3.891, 18.116], [-7.586, 1.714, 17.907], [-6.786, -5.748, 18.202], [-4.861, -0.211, 17.991], [-4.202, -7.476, 18.168], [-2.313, -1.979, 17.811], [-7.75, -1.332, 18.595], [-5.766, 4.187, 18.389], [-5.022, -3.217, 18.51], [-3.067, 2.28, 18.434], [-2.475, -4.995, 18.517], [-0.593, 0.479, 18.244], [-7.384, -3.751, 20.576], [-5.448, 1.815, 20.234], [-4.736, -5.568, 20.693], [-2.846, -0.048, 20.38], [-10.082, -1.808, 20.654], [-8.155, 3.671, 20.362], [-5.618, -1.277, 20.851], [-7.626, -6.78, 20.827], [-3.042, -3.107, 20.949], [-5.02, -8.64, 20.828], [-8.311, 0.685, 20.937], [-10.268, -4.942, 20.722]]}}, {"contact_face": "(0001)", "contact_strains_percent": [2.4, 0.3], "area_angstrom2": 109.3, "formula": "As35Ga74Hf71P41", "electron_barrier_eV": 1.24, "hole_barrier_eV": 0.57, "interface_energy_J_per_m2": -0.6, "rough_electron_barriers_at_the_semiconductors_upper_and_lower_faces_from_the_field_in_its_middle_eV": [1.33, 1.15], "k_mesh": [4, 2, 1], "largest_force_eV_per_angstrom": 0.092, "relaxation_settled": true, "thickest_mixed_layer_angstrom": 4.2, "contact_atoms": 71, "contact_atoms_over_3.6_angstrom_from_the_semiconductors": 25, "structure_from_the_learned_potential": {"lattice_angstrom": [[-7.861, 5.561, 0.0], [-3.93, -11.122, 0.0], [0.141, -4.22, 43.332]], "species": ["Hf", "Hf", "Hf", "Hf", "Hf", "Hf", "Hf", "Hf", "Hf", "Hf", "Hf", "Hf", "P", "P", "P", "P", "Ga", "P", "Ga", "P", "Hf", "Hf", "Hf", "Hf", "Hf", "Hf", "Hf", "Hf", "Hf", "As", "As", "Hf", "Hf", "As", "Ga", "Ga", "Ga", "Ga", "As", "Ga", "Ga", "As", "Ga", "P", "P", "Ga", "P", "Ga", "Ga", "Ga", "P", "P", "Ga", "Ga", "Ga", "Ga", "Ga", "Ga", "As", "As", "As", "As", "As", "Ga", "P", "Ga", "P", "Ga", "P", "Ga", "P", "Ga", "P", "As", "Ga", "As", "Ga", "As", "Ga", "As", "Ga", "As", "Ga", "Ga", "P", "Ga", "P", "Ga", "P", "Ga", "P", "Ga", "P", "As", "Ga", "As", "Ga", "As", "Ga", "As", "Ga", "As", "Ga", "Ga", "P", "Ga", "P", "Ga", "P", "Ga", "P", "Ga", "P", "As", "Ga", "As", "Ga", "As", "Ga", "As", "Ga", "As", "Ga", "Ga", "P", "Ga", "P", "Ga", "P", "Ga", "P", "Ga", "P", "As", "As", "As", "As", "As", "Ga", "Ga", "Ga", "Ga", "Ga", "Ga", "Ga", "Ga", "P", "P", "Ga", "P", "P", "Ga", "P", "Ga", "As", "Ga", "Ga", "Ga", "As", "As", "Ga", "Hf", "Ga", "Ga", "Hf", "P", "As", "Hf", "Ga", "P", "P", "Hf", "Hf", "As", "Hf", "Hf", "Hf", "Hf", "Hf", "Hf", "Hf", "Ga", "P", "Ga", "P", "Hf", "Hf", "Hf", "Hf", "Hf", "Hf", "Hf", "Hf", "Hf", "Hf", "Hf", "Hf", "Hf", "Hf", "Hf", "Hf", "Hf", "Hf", "Hf", "Hf", "Hf", "Hf", "Hf", "Hf", "Hf", "Hf", "Hf", "Hf", "Hf", "Hf", "Hf", "Hf", "Hf", "Hf", "Hf", "Hf"], "cartesian_positions_angstrom": [[-8.146, 3.131, -17.59], [-3.754, -6.716, -17.6], [-6.266, -4.82, -17.565], [-5.431, 1.561, -17.519], [-6.457, -8.408, -17.494], [-3.273, -3.534, -17.534], [-3.824, -9.828, -17.479], [-8.899, -3.164, -17.406], [-2.706, -0.385, -17.338], [-8.456, 0.028, -17.294], [-5.978, -1.748, -17.089], [-9.373, -6.274, -17.179], [-2.538, -5.25, -15.777], [-7.885, 4.795, -15.774], [-4.233, 3.185, -15.718], [-3.958, -1.863, -15.552], [-5.815, -6.579, -15.561], [-6.587, 0.612, -15.359], [-5.334, -9.748, -15.095], [-8.222, -1.994, -15.159], [-4.062, 0.746, -14.779], [-7.664, -4.512, -14.727], [-3.057, -7.615, -14.792], [-4.446, -4.288, -14.591], [-6.372, 3.11, -14.355], [-1.919, -1.66, -14.052], [-10.722, -4.916, -13.991], [-6.004, -1.657, -13.831], [-8.662, 0.48, -13.891], [-5.611, -6.538, -13.115], [-4.376, 2.415, -12.659], [-8.922, -2.824, -12.535], [-1.993, 1.241, -12.272], [-4.056, -2.847, -12.296], [-8.556, -6.105, -12.364], [-4.2, -0.389, -12.225], [-6.336, -4.111, -12.174], [-2.942, -6.074, -12.254], [-7.934, 4.552, -12.089], [-1.778, -3.582, -11.823], [-6.777, 1.903, -11.822], [-7.472, -0.783, -11.788], [-3.661, -8.526, -11.874], [-9.752, -3.983, -10.008], [-5.933, -4.459, -9.862], [-7.997, -5.705, -9.972], [-1.937, 1.527, -9.738], [-3.845, -5.632, -9.923], [-3.906, 0.172, -9.857], [-7.794, 5.751, -9.85], [-5.945, 1.437, -9.625], [-1.907, -4.234, -9.582], [-7.8, 0.037, -9.479], [-5.848, -2.928, -7.965], [-9.849, -2.878, -7.897], [-5.895, -8.309, -7.778], [-1.938, -2.739, -7.793], [-5.934, 2.812, -7.751], [-3.942, -1.394, -7.971], [-7.855, 4.265, -7.892], [-7.902, -6.938, -7.866], [-3.896, -6.956, -7.875], [-7.835, -1.551, -7.746], [-7.852, -5.504, -5.904], [-5.907, 1.38, -5.874], [-7.852, 0.031, -5.878], [-9.827, -4.177, -5.9], [-3.901, -5.518, -5.906], [-1.99, 1.385, -5.885], [-3.952, 0.014, -5.94], [-5.863, -4.183, -5.921], [-3.939, -11.049, -5.886], [-1.944, -4.159, -5.887], [-7.861, -6.951, -3.931], [-5.896, 2.732, -3.931], [-7.861, -1.39, -3.931], [-9.826, -2.83, -3.931], [-3.93, -6.951, -3.931], [-5.896, -8.391, -3.931], [-3.93, -1.39, -3.931], [-5.896, -2.83, -3.931], [-7.861, 4.171, -3.931], [-1.965, -2.83, -3.931], [-7.861, -5.512, -1.965], [-5.896, 1.39, -1.965], [-7.861, 0.049, -1.965], [-9.826, -4.171, -1.965], [-3.93, -5.512, -1.965], [-1.965, 1.39, -1.965], [-3.93, 0.049, -1.965], [-5.896, -4.171, -1.965], [-3.93, -11.073, -1.965], [-1.965, -4.171, -1.965], [-7.861, -6.951, 0.0], [-5.896, 2.732, 0.0], [-7.861, -1.39, 0.0], [-9.826, -2.83, 0.0], [-3.93, -6.951, 0.0], [-5.896, -8.391, 0.0], [-3.93, -1.39, 0.0], [-5.896, -2.83, 0.0], [-7.861, 4.171, 0.0], [-1.965, -2.83, 0.0], [-7.861, -5.512, 1.965], [-5.896, 1.39, 1.965], [-7.861, 0.049, 1.965], [-9.826, -4.171, 1.965], [-3.93, -5.512, 1.965], [-1.965, 1.39, 1.965], [-3.93, 0.049, 1.965], [-5.896, -4.171, 1.965], [-3.93, -11.073, 1.965], [-1.965, -4.171, 1.965], [-7.861, -6.951, 3.931], [-5.896, 2.732, 3.931], [-7.861, -1.39, 3.931], [-9.826, -2.83, 3.931], [-3.93, -6.951, 3.931], [-5.896, -8.391, 3.931], [-3.93, -1.39, 3.931], [-5.896, -2.83, 3.931], [-7.861, 4.171, 3.931], [-1.965, -2.83, 3.931], [-7.882, -5.512, 5.89], [-5.896, 1.379, 5.894], [-7.856, 0.018, 5.926], [-9.844, -4.181, 5.881], [-3.922, -5.506, 5.903], [-1.976, 1.424, 5.916], [-3.915, 0.052, 5.88], [-5.902, -4.182, 5.882], [-3.957, -11.074, 5.888], [-1.951, -4.177, 5.934], [-3.907, -1.438, 7.801], [-7.894, 4.164, 7.85], [-3.899, -6.918, 7.878], [-7.916, -6.885, 7.893], [-7.861, -1.436, 7.901], [-5.905, -8.272, 7.853], [-5.923, 2.76, 7.828], [-9.852, -2.862, 7.856], [-5.867, -2.878, 7.866], [-1.966, -2.895, 7.965], [-3.859, 0.108, 9.635], [-7.857, 5.705, 9.744], [-7.924, -5.352, 9.825], [-5.912, 1.303, 9.734], [-1.955, 1.488, 9.786], [-7.948, -0.028, 9.905], [-5.78, -4.297, 9.796], [-9.932, -3.99, 9.926], [-3.816, -5.8, 10.064], [-1.997, -4.164, 10.073], [-8.043, 3.918, 11.354], [-3.944, -1.162, 11.631], [-5.798, -2.757, 11.556], [-5.828, 2.694, 11.575], [-3.479, -7.825, 11.717], [-7.693, -6.894, 11.736], [-7.894, -1.592, 11.853], [-6.005, -8.801, 12.04], [-2.302, -3.005, 12.465], [-9.432, -3.237, 13.248], [-3.309, 0.428, 13.475], [-9.817, -6.426, 13.431], [-5.158, -3.726, 13.645], [-0.721, -1.051, 13.71], [-6.533, -5.867, 13.904], [-6.929, -0.577, 13.848], [-5.61, 2.116, 13.984], [-9.333, 0.685, 13.939], [-4.272, -9.342, 14.223], [-7.834, 2.213, 15.449], [-4.451, -6.928, 15.552], [-3.503, -4.262, 15.463], [-8.957, -4.372, 15.63], [-4.977, 0.391, 15.797], [-6.377, -2.584, 15.828], [-9.556, -1.25, 15.573], [-2.21, -0.884, 15.883], [-8.61, -7.601, 15.973], [-7.122, 5.063, 16.08], [-2.523, 1.759, 16.19], [-6.64, -5.572, 16.539], [-7.378, -0.128, 16.711], [-4.022, -9.289, 17.481], [-3.894, -5.998, 18.17], [-3.608, -2.669, 18.133], [-6.057, 2.035, 18.26], [-9.068, 0.942, 18.29], [-8.42, 4.067, 18.336], [-6.602, -7.574, 18.38], [-8.916, -2.395, 18.222], [-3.172, 0.46, 18.437], [-9.296, -5.589, 18.42], [-5.988, -1.01, 18.656], [-6.35, -4.037, 18.624], [-5.733, -5.964, 20.928], [-8.339, -4.066, 20.914], [-8.691, -7.371, 20.797], [-5.013, 0.613, 20.963], [-5.337, -2.713, 21.025], [-3.151, -7.813, 20.608], [-11.291, -5.429, 20.717], [-7.709, 2.34, 20.829], [-8.067, -0.824, 20.84], [-6.032, -9.203, 20.878], [-2.473, -1.327, 20.851], [-2.833, -4.574, 20.834], [-6.837, -7.375, 23.407], [-9.455, -5.624, 23.388], [-5.764, 2.273, 23.412], [-6.118, -0.946, 23.422], [-6.501, -4.222, 23.493], [-4.181, -9.272, 23.228], [-8.422, 4.161, 23.281], [-8.725, 0.857, 23.412], [-9.145, -2.41, 23.326], [-3.226, 0.365, 23.468], [-3.44, -2.898, 23.364], [-3.879, -6.053, 23.398]]}, "structure_relaxed_in_r2scan": {"lattice_angstrom": [[-7.861, 5.561, 0.0], [-3.93, -11.122, 0.0], [0.184, -4.175, 43.232]], "species": ["Hf", "Hf", "Hf", "Hf", "Hf", "Hf", "Hf", "Hf", "Hf", "Hf", "Hf", "Hf", "P", "P", "P", "P", "Ga", "P", "Ga", "P", "Hf", "Hf", "Hf", "Hf", "Hf", "Hf", "Hf", "Hf", "Hf", "As", "As", "Hf", "Hf", "As", "Ga", "Ga", "Ga", "Ga", "As", "Ga", "Ga", "As", "Ga", "P", "P", "Ga", "P", "Ga", "Ga", "Ga", "P", "P", "Ga", "Ga", "Ga", "Ga", "Ga", "Ga", "As", "As", "As", "As", "As", "Ga", "P", "Ga", "P", "Ga", "P", "Ga", "P", "Ga", "P", "As", "Ga", "As", "Ga", "As", "Ga", "As", "Ga", "As", "Ga", "Ga", "P", "Ga", "P", "Ga", "P", "Ga", "P", "Ga", "P", "As", "Ga", "As", "Ga", "As", "Ga", "As", "Ga", "As", "Ga", "Ga", "P", "Ga", "P", "Ga", "P", "Ga", "P", "Ga", "P", "As", "Ga", "As", "Ga", "As", "Ga", "As", "Ga", "As", "Ga", "Ga", "P", "Ga", "P", "Ga", "P", "Ga", "P", "Ga", "P", "As", "As", "As", "As", "As", "Ga", "Ga", "Ga", "Ga", "Ga", "Ga", "Ga", "Ga", "P", "P", "Ga", "P", "P", "Ga", "P", "Ga", "As", "Ga", "Ga", "Ga", "As", "As", "Ga", "Hf", "Ga", "Ga", "Hf", "P", "As", "Hf", "Ga", "P", "P", "Hf", "Hf", "As", "Hf", "Hf", "Hf", "Hf", "Hf", "Hf", "Hf", "Ga", "P", "Ga", "P", "Hf", "Hf", "Hf", "Hf", "Hf", "Hf", "Hf", "Hf", "Hf", "Hf", "Hf", "Hf", "Hf", "Hf", "Hf", "Hf", "Hf", "Hf", "Hf", "Hf", "Hf", "Hf", "Hf", "Hf", "Hf", "Hf", "Hf", "Hf", "Hf", "Hf", "Hf", "Hf", "Hf", "Hf", "Hf", "Hf"], "cartesian_positions_angstrom": [[-8.168, 3.092, -17.474], [-3.806, -6.732, -17.58], [-6.29, -4.839, -17.557], [-5.421, 1.587, -17.523], [-6.465, -8.449, -17.492], [-3.28, -3.551, -17.542], [-3.833, -9.9, -17.507], [-8.919, -3.176, -17.416], [-2.781, -0.391, -17.375], [-8.538, -0.035, -17.287], [-5.958, -1.729, -17.141], [-9.336, -6.291, -17.261], [-2.571, -5.241, -15.744], [-7.826, 4.802, -15.709], [-4.216, 3.224, -15.682], [-4.002, -1.877, -15.574], [-5.851, -6.656, -15.52], [-6.635, 0.654, -15.39], [-5.329, -9.736, -15.06], [-8.259, -2.074, -15.144], [-4.094, 0.741, -14.78], [-7.713, -4.598, -14.648], [-3.084, -7.651, -14.814], [-4.536, -4.299, -14.603], [-6.334, 3.135, -14.289], [-1.971, -1.641, -14.097], [-10.811, -4.924, -13.852], [-6.036, -1.694, -13.89], [-8.665, 0.465, -13.89], [-5.632, -6.46, -13.094], [-4.334, 2.4, -12.64], [-8.97, -2.779, -12.511], [-2.037, 1.198, -12.246], [-3.996, -2.956, -12.35], [-8.566, -6.098, -12.352], [-4.152, -0.518, -12.233], [-6.416, -3.994, -12.146], [-3.001, -6.038, -12.289], [-8.066, 4.485, -12.033], [-1.602, -3.452, -11.841], [-6.7, 1.846, -11.817], [-7.408, -0.796, -11.8], [-3.694, -8.532, -11.876], [-9.775, -3.966, -10.012], [-5.942, -4.439, -9.865], [-8.003, -5.701, -9.973], [-1.936, 1.521, -9.724], [-3.821, -5.572, -9.944], [-3.894, 0.155, -9.871], [-7.799, 5.748, -9.824], [-5.918, 1.414, -9.615], [-1.857, -4.192, -9.617], [-7.793, 0.032, -9.484], [-5.846, -2.932, -7.966], [-9.849, -2.873, -7.889], [-5.878, -8.295, -7.781], [-1.925, -2.747, -7.79], [-5.918, 2.802, -7.744], [-3.93, -1.397, -7.963], [-7.84, 4.262, -7.87], [-7.895, -6.935, -7.867], [-3.882, -6.924, -7.894], [-7.831, -1.55, -7.743], [-7.849, -5.499, -5.902], [-5.899, 1.376, -5.868], [-7.849, 0.036, -5.876], [-9.825, -4.171, -5.895], [-3.902, -5.509, -5.904], [-1.981, 1.398, -5.889], [-3.94, 0.018, -5.94], [-5.865, -4.179, -5.92], [-3.933, -11.039, -5.875], [-1.939, -4.159, -5.882], [-7.861, -6.951, -3.931], [-5.896, 2.732, -3.931], [-7.861, -1.39, -3.931], [-9.826, -2.83, -3.931], [-3.93, -6.951, -3.931], [-5.896, -8.391, -3.931], [-3.93, -1.39, -3.931], [-5.896, -2.83, -3.931], [-7.861, 4.171, -3.931], [-1.965, -2.83, -3.931], [-7.861, -5.512, -1.965], [-5.896, 1.39, -1.965], [-7.861, 0.049, -1.965], [-9.826, -4.171, -1.965], [-3.93, -5.512, -1.965], [-1.965, 1.39, -1.965], [-3.93, 0.049, -1.965], [-5.896, -4.171, -1.965], [-3.93, -11.073, -1.965], [-1.965, -4.171, -1.965], [-7.861, -6.951, 0.0], [-5.896, 2.732, 0.0], [-7.861, -1.39, 0.0], [-9.826, -2.83, 0.0], [-3.93, -6.951, 0.0], [-5.896, -8.391, 0.0], [-3.93, -1.39, 0.0], [-5.896, -2.83, 0.0], [-7.861, 4.171, 0.0], [-1.965, -2.83, 0.0], [-7.861, -5.512, 1.965], [-5.896, 1.39, 1.965], [-7.861, 0.049, 1.965], [-9.826, -4.171, 1.965], [-3.93, -5.512, 1.965], [-1.965, 1.39, 1.965], [-3.93, 0.049, 1.965], [-5.896, -4.171, 1.965], [-3.93, -11.073, 1.965], [-1.965, -4.171, 1.965], [-7.861, -6.951, 3.931], [-5.896, 2.732, 3.931], [-7.861, -1.39, 3.931], [-9.826, -2.83, 3.931], [-3.93, -6.951, 3.931], [-5.896, -8.391, 3.931], [-3.93, -1.39, 3.931], [-5.896, -2.83, 3.931], [-7.861, 4.171, 3.931], [-1.965, -2.83, 3.931], [-7.881, -5.507, 5.89], [-5.895, 1.385, 5.893], [-7.856, 0.029, 5.924], [-9.844, -4.176, 5.878], [-3.924, -5.495, 5.897], [-1.98, 1.428, 5.921], [-3.918, 0.056, 5.88], [-5.905, -4.174, 5.885], [-3.96, -11.065, 5.886], [-1.952, -4.171, 5.934], [-3.912, -1.438, 7.803], [-7.904, 4.182, 7.849], [-3.912, -6.911, 7.862], [-7.922, -6.879, 7.897], [-7.862, -1.422, 7.901], [-5.913, -8.279, 7.868], [-5.938, 2.765, 7.83], [-9.854, -2.84, 7.837], [-5.876, -2.872, 7.874], [-1.964, -2.896, 7.974], [-3.871, 0.103, 9.647], [-7.866, 5.715, 9.766], [-7.929, -5.328, 9.822], [-5.921, 1.302, 9.734], [-1.972, 1.487, 9.81], [-7.948, -0.03, 9.925], [-5.786, -4.291, 9.803], [-9.941, -3.965, 9.904], [-3.805, -5.791, 10.057], [-1.986, -4.158, 10.079], [-7.998, 3.961, 11.399], [-3.989, -1.196, 11.644], [-5.839, -2.794, 11.6], [-5.82, 2.682, 11.576], [-3.397, -7.849, 11.652], [-7.724, -6.877, 11.736], [-7.926, -1.581, 11.913], [-6.046, -8.812, 12.08], [-2.25, -2.97, 12.446], [-9.471, -3.272, 13.308], [-3.368, 0.38, 13.466], [-9.833, -6.461, 13.448], [-5.183, -3.889, 13.617], [-0.743, -1.017, 13.732], [-6.36, -6.176, 13.884], [-6.88, -0.48, 13.845], [-5.628, 2.069, 13.985], [-9.355, 0.712, 13.952], [-4.338, -9.35, 14.241], [-7.835, 2.221, 15.492], [-4.377, -7.028, 15.73], [-3.549, -4.343, 15.493], [-8.995, -4.398, 15.683], [-4.979, 0.349, 15.808], [-6.335, -2.603, 15.773], [-9.511, -1.301, 15.509], [-2.251, -0.953, 15.923], [-8.571, -7.628, 15.974], [-7.128, 5.004, 16.064], [-2.503, 1.744, 16.171], [-6.634, -5.578, 16.44], [-7.392, -0.176, 16.659], [-3.974, -9.305, 17.49], [-3.898, -5.96, 18.228], [-3.607, -2.756, 18.178], [-6.056, 2.021, 18.284], [-9.039, 0.939, 18.256], [-8.386, 4.016, 18.318], [-6.55, -7.565, 18.339], [-8.923, -2.395, 18.262], [-3.179, 0.489, 18.436], [-9.331, -5.52, 18.403], [-5.956, -1.025, 18.592], [-6.369, -4.042, 18.556], [-5.749, -5.949, 20.854], [-8.326, -4.041, 20.876], [-8.687, -7.38, 20.686], [-5.004, 0.584, 20.916], [-5.333, -2.717, 20.983], [-3.149, -7.824, 20.536], [-11.333, -5.396, 20.623], [-7.701, 2.336, 20.83], [-8.038, -0.81, 20.788], [-6.037, -9.192, 20.84], [-2.473, -1.321, 20.806], [-2.808, -4.556, 20.789], [-6.853, -7.326, 23.357], [-9.465, -5.62, 23.32], [-5.71, 2.314, 23.331], [-6.139, -0.889, 23.37], [-6.512, -4.242, 23.433], [-4.169, -9.255, 23.148], [-8.431, 4.212, 23.205], [-8.714, 0.826, 23.398], [-9.102, -2.382, 23.303], [-3.235, 0.334, 23.436], [-3.381, -2.87, 23.295], [-3.92, -6.028, 23.334]]}}, {"contact_face": "(10-11)", "contact_strains_percent": [-1.7, -3.4], "area_angstrom2": 87.4, "formula": "As27Ga55Hf52P28", "electron_barrier_eV": 0.7, "hole_barrier_eV": 1.11, "interface_energy_J_per_m2": -0.57, "rough_electron_barriers_at_the_semiconductors_upper_and_lower_faces_from_the_field_in_its_middle_eV": [0.94, 0.46], "depth_of_the_deepest_atom_whose_bonding_differs_from_the_bulks_angstrom": 4.0, "k_mesh": [4, 4, 1], "largest_force_eV_per_angstrom": 0.115, "relaxation_settled": true, "thickest_mixed_layer_angstrom": 2.4, "contact_atoms": 52, "contact_atoms_over_3.6_angstrom_from_the_semiconductors": 20, "structure_from_the_learned_potential": {"lattice_angstrom": [[7.861, 5.561, 0.0], [-7.861, 5.561, 0.0], [6.161, -0.585, 39.173]], "species": ["Hf", "Hf", "Hf", "Hf", "Hf", "Hf", "Hf", "Hf", "Hf", "Hf", "As", "As", "Hf", "As", "Hf", "Hf", "Ga", "Ga", "Hf", "Hf", "Ga", "Hf", "Ga", "P", "P", "P", "Ga", "Ga", "P", "Ga", "Ga", "Ga", "As", "Ga", "Ga", "As", "As", "As", "Ga", "P", "Ga", "P", "Ga", "P", "Ga", "P", "As", "Ga", "As", "Ga", "As", "Ga", "As", "Ga", "Ga", "P", "Ga", "P", "Ga", "P", "Ga", "P", "As", "Ga", "As", "Ga", "As", "Ga", "As", "Ga", "Ga", "P", "Ga", "P", "Ga", "P", "Ga", "P", "As", "Ga", "As", "Ga", "As", "Ga", "As", "Ga", "Ga", "P", "Ga", "P", "Ga", "P", "Ga", "P", "As", "As", "As", "As", "Ga", "Ga", "Ga", "Ga", "Ga", "Ga", "Ga", "P", "P", "Ga", "P", "P", "Ga", "As", "Ga", "As", "As", "Ga", "Ga", "As", "Ga", "Ga", "Hf", "Hf", "Hf", "Hf", "Hf", "Hf", "Ga", "P", "Ga", "P", "P", "P", "Hf", "Hf", "Hf", "Hf", "Hf", "Hf", "Hf", "Hf", "Hf", "Hf", "Hf", "Hf", "Hf", "Hf", "Hf", "Hf", "Hf", "Hf", "Hf", "Hf", "Hf", "Hf", "Hf", "Hf", "Hf", "Hf", "Hf", "Hf", "Hf", "Hf"], "cartesian_positions_angstrom": [[6.615, 6.275, -14.94], [-2.867, 6.232, -14.902], [0.34, 6.246, -14.865], [3.433, 6.238, -14.851], [-5.979, 6.264, -14.871], [-2.94, 9.129, -14.55], [-1.192, 3.599, -14.534], [-4.337, 3.62, -14.411], [0.293, 9.246, -14.44], [1.874, 3.564, -14.138], [6.299, 4.768, -12.605], [-5.841, 4.692, -12.492], [-1.284, 7.293, -12.463], [-2.578, 4.708, -12.409], [5.074, 7.343, -12.382], [1.812, 7.184, -12.315], [3.572, 4.696, -12.293], [0.161, 4.633, -12.28], [0.278, 1.318, -12.13], [-4.376, 6.981, -12.114], [0.203, 9.196, -11.142], [1.904, 4.107, -10.218], [-0.202, 5.866, -10.086], [-2.204, 7.167, -9.955], [-5.948, 7.086, -9.918], [-1.768, 1.514, -9.929], [4.175, 5.659, -9.981], [-3.896, 5.425, -9.932], [2.068, 6.888, -9.743], [0.046, 11.104, -9.614], [-1.917, 2.743, -7.905], [-1.999, 8.293, -7.88], [-0.005, 4.249, -7.99], [1.983, 8.222, -7.808], [1.945, 2.704, -7.752], [3.936, 4.208, -7.922], [-3.93, 4.117, -7.905], [0.015, 9.676, -7.711], [-3.901, 5.576, -5.919], [1.971, 6.925, -5.862], [-0.028, 0.062, -5.833], [-1.964, 6.937, -5.932], [0.013, 5.597, -5.912], [5.894, 6.968, -5.933], [3.927, 5.615, -5.889], [-5.887, 6.91, -5.875], [-3.93, 4.171, -3.931], [1.965, 8.293, -3.931], [0.0, 9.732, -3.931], [-1.965, 8.293, -3.931], [0.0, 4.171, -3.931], [-1.965, 2.732, -3.931], [3.93, 4.171, -3.931], [1.965, 2.732, -3.931], [-3.93, 5.61, -1.965], [1.965, 6.951, -1.965], [0.0, 0.049, -1.965], [-1.965, 6.951, -1.965], [0.0, 5.61, -1.965], [5.896, 6.951, -1.965], [3.93, 5.61, -1.965], [-5.896, 6.951, -1.965], [-3.93, 4.171, 0.0], [1.965, 8.293, 0.0], [0.0, 9.732, 0.0], [-1.965, 8.293, 0.0], [0.0, 4.171, 0.0], [-1.965, 2.732, 0.0], [3.93, 4.171, 0.0], [1.965, 2.732, 0.0], [-3.93, 5.61, 1.965], [1.965, 6.951, 1.965], [0.0, 0.049, 1.965], [-1.965, 6.951, 1.965], [0.0, 5.61, 1.965], [5.896, 6.951, 1.965], [3.93, 5.61, 1.965], [-5.896, 6.951, 1.965], [-3.93, 4.171, 3.931], [1.965, 8.293, 3.931], [0.0, 9.732, 3.931], [-1.965, 8.293, 3.931], [0.0, 4.171, 3.931], [-1.965, 2.732, 3.931], [3.93, 4.171, 3.931], [1.965, 2.732, 3.931], [-3.941, 5.589, 5.92], [1.957, 6.943, 5.881], [0.002, 0.05, 5.895], [-1.97, 6.935, 5.868], [-0.003, 5.6, 5.888], [5.887, 6.94, 5.889], [3.924, 5.597, 5.9], [-5.891, 6.949, 5.91], [0.001, 4.132, 7.835], [3.936, 4.16, 7.88], [-0.006, 9.753, 7.884], [-3.949, 4.149, 7.92], [-1.957, 8.292, 7.796], [1.942, 8.293, 7.824], [-1.981, 2.726, 7.842], [1.98, 2.721, 7.885], [-0.044, 5.532, 9.803], [-0.02, 11.269, 9.804], [3.944, 5.629, 9.822], [-1.963, 6.904, 9.699], [1.912, 6.888, 9.746], [-3.949, 5.584, 9.887], [5.854, 7.027, 9.842], [-5.861, 6.982, 9.9], [-1.894, 8.244, 11.597], [-0.029, 4.039, 11.752], [2.037, 8.126, 11.727], [4.13, 4.292, 11.883], [-0.079, 9.968, 11.904], [2.066, 2.576, 11.998], [-2.069, 2.504, 12.042], [-3.781, 4.738, 12.227], [-2.536, 6.698, 13.456], [1.68, 5.795, 13.752], [5.99, 5.597, 13.805], [0.065, 8.248, 13.867], [3.612, 8.146, 13.9], [0.24, 3.4, 14.23], [-5.275, 5.941, 14.3], [3.458, 3.525, 14.393], [-0.592, 5.857, 15.047], [0.101, 1.067, 15.064], [-2.599, 4.345, 15.139], [3.932, 6.024, 15.321], [-1.774, 9.12, 15.358], [1.84, 9.153, 15.442], [-3.013, 7.051, 16.294], [-1.862, 1.905, 16.598], [1.669, 4.895, 16.833], [1.794, 1.99, 16.869], [0.12, 10.477, 16.949], [-0.043, 7.552, 17.043], [2.959, 7.474, 17.157], [-4.498, 4.792, 17.226], [4.851, 4.639, 17.323], [-1.307, 4.782, 17.511], [1.698, 8.773, 19.484], [-1.344, 8.746, 19.486], [-3.024, 3.143, 19.394], [0.233, 3.109, 19.369], [3.229, 3.162, 19.374], [-6.142, 6.125, 19.687], [6.485, 6.132, 19.535], [-2.991, 6.207, 19.54], [0.283, 6.117, 19.691], [3.315, 6.096, 19.781], [-4.522, 4.45, 21.832], [0.169, 9.989, 21.957], [-1.401, 4.453, 21.767], [1.739, 4.409, 21.896], [4.909, 4.447, 21.807], [-4.514, 7.407, 22.182], [0.163, 1.842, 22.216], [-1.391, 7.416, 22.213], [1.75, 7.402, 22.214], [4.901, 7.419, 22.232]]}, "structure_relaxed_in_r2scan": {"lattice_angstrom": [[7.861, 5.561, 0.0], [-7.861, 5.561, 0.0], [6.164, -0.621, 39.152]], "species": ["Hf", "Hf", "Hf", "Hf", "Hf", "Hf", "Hf", "Hf", "Hf", "Hf", "As", "As", "Hf", "As", "Hf", "Hf", "Ga", "Ga", "Hf", "Hf", "Ga", "Hf", "Ga", "P", "P", "P", "Ga", "Ga", "P", "Ga", "Ga", "Ga", "As", "Ga", "Ga", "As", "As", "As", "Ga", "P", "Ga", "P", "Ga", "P", "Ga", "P", "As", "Ga", "As", "Ga", "As", "Ga", "As", "Ga", "Ga", "P", "Ga", "P", "Ga", "P", "Ga", "P", "As", "Ga", "As", "Ga", "As", "Ga", "As", "Ga", "Ga", "P", "Ga", "P", "Ga", "P", "Ga", "P", "As", "Ga", "As", "Ga", "As", "Ga", "As", "Ga", "Ga", "P", "Ga", "P", "Ga", "P", "Ga", "P", "As", "As", "As", "As", "Ga", "Ga", "Ga", "Ga", "Ga", "Ga", "Ga", "P", "P", "Ga", "P", "P", "Ga", "As", "Ga", "As", "As", "Ga", "Ga", "As", "Ga", "Ga", "Hf", "Hf", "Hf", "Hf", "Hf", "Hf", "Ga", "P", "Ga", "P", "P", "P", "Hf", "Hf", "Hf", "Hf", "Hf", "Hf", "Hf", "Hf", "Hf", "Hf", "Hf", "Hf", "Hf", "Hf", "Hf", "Hf", "Hf", "Hf", "Hf", "Hf", "Hf", "Hf", "Hf", "Hf", "Hf", "Hf", "Hf", "Hf", "Hf", "Hf"], "cartesian_positions_angstrom": [[6.609, 6.304, -14.98], [-2.875, 6.249, -14.919], [0.353, 6.274, -14.875], [3.462, 6.267, -14.894], [-5.98, 6.301, -14.906], [-2.954, 9.162, -14.56], [-1.157, 3.645, -14.567], [-4.332, 3.655, -14.45], [0.288, 9.303, -14.422], [1.89, 3.6, -14.101], [6.284, 4.814, -12.634], [-5.819, 4.697, -12.52], [-1.287, 7.274, -12.465], [-2.584, 4.658, -12.41], [5.072, 7.356, -12.374], [1.822, 7.144, -12.338], [3.605, 4.698, -12.272], [0.133, 4.65, -12.273], [0.286, 1.28, -12.09], [-4.392, 6.995, -12.078], [0.21, 9.236, -11.214], [1.93, 4.11, -10.247], [-0.209, 5.812, -10.04], [-2.159, 7.142, -9.945], [-5.976, 7.11, -9.907], [-1.769, 1.494, -9.937], [4.18, 5.641, -9.956], [-3.93, 5.449, -9.935], [2.078, 6.877, -9.764], [0.052, 11.081, -9.601], [-1.92, 2.734, -7.921], [-1.994, 8.27, -7.886], [-0.012, 4.253, -7.948], [1.977, 8.217, -7.835], [1.931, 2.709, -7.763], [3.938, 4.176, -7.891], [-3.934, 4.116, -7.909], [0.008, 9.667, -7.702], [-3.903, 5.574, -5.931], [1.974, 6.936, -5.861], [-0.025, 0.067, -5.839], [-1.964, 6.94, -5.91], [0.013, 5.612, -5.907], [5.891, 6.971, -5.924], [3.927, 5.61, -5.903], [-5.889, 6.916, -5.867], [-3.93, 4.171, -3.931], [1.965, 8.293, -3.931], [0.0, 9.732, -3.931], [-1.965, 8.293, -3.931], [0.0, 4.171, -3.931], [-1.965, 2.732, -3.931], [3.93, 4.171, -3.931], [1.965, 2.732, -3.931], [-3.93, 5.61, -1.965], [1.965, 6.951, -1.965], [0.0, 0.049, -1.965], [-1.965, 6.951, -1.965], [0.0, 5.61, -1.965], [5.896, 6.951, -1.965], [3.93, 5.61, -1.965], [-5.896, 6.951, -1.965], [-3.93, 4.171, 0.0], [1.965, 8.293, 0.0], [0.0, 9.732, 0.0], [-1.965, 8.293, 0.0], [0.0, 4.171, 0.0], [-1.965, 2.732, 0.0], [3.93, 4.171, 0.0], [1.965, 2.732, 0.0], [-3.93, 5.61, 1.965], [1.965, 6.951, 1.965], [0.0, 0.049, 1.965], [-1.965, 6.951, 1.965], [0.0, 5.61, 1.965], [5.896, 6.951, 1.965], [3.93, 5.61, 1.965], [-5.896, 6.951, 1.965], [-3.93, 4.171, 3.931], [1.965, 8.293, 3.931], [0.0, 9.732, 3.931], [-1.965, 8.293, 3.931], [0.0, 4.171, 3.931], [-1.965, 2.732, 3.931], [3.93, 4.171, 3.931], [1.965, 2.732, 3.931], [-3.935, 5.601, 5.92], [1.964, 6.949, 5.879], [0.002, 0.055, 5.901], [-1.964, 6.943, 5.867], [0.004, 5.607, 5.896], [5.889, 6.946, 5.882], [3.928, 5.601, 5.909], [-5.89, 6.953, 5.905], [0.011, 4.141, 7.833], [3.936, 4.173, 7.886], [-0.0, 9.755, 7.878], [-3.936, 4.16, 7.9], [-1.958, 8.299, 7.808], [1.954, 8.304, 7.824], [-1.969, 2.732, 7.839], [1.984, 2.722, 7.892], [-0.014, 5.561, 9.795], [-0.009, 11.262, 9.814], [3.947, 5.656, 9.835], [-1.958, 6.901, 9.699], [1.927, 6.937, 9.756], [-3.937, 5.577, 9.902], [5.879, 7.028, 9.822], [-5.852, 6.979, 9.893], [-1.92, 8.252, 11.598], [-0.012, 4.069, 11.735], [1.985, 8.169, 11.75], [4.128, 4.304, 11.865], [-0.075, 9.956, 11.905], [2.082, 2.602, 11.983], [-1.988, 2.47, 12.035], [-3.78, 4.688, 12.228], [-2.604, 6.695, 13.455], [1.622, 5.804, 13.721], [5.968, 5.61, 13.823], [0.025, 8.247, 13.918], [3.615, 8.147, 13.892], [0.282, 3.366, 14.221], [-5.296, 5.938, 14.309], [3.462, 3.533, 14.397], [-0.606, 5.835, 15.016], [0.093, 1.046, 15.059], [-2.642, 4.356, 15.138], [3.912, 6.041, 15.3], [-1.784, 9.125, 15.403], [1.833, 9.13, 15.443], [-3.036, 7.057, 16.309], [-1.877, 1.913, 16.552], [1.686, 4.879, 16.789], [1.721, 2.001, 16.877], [0.105, 10.466, 16.953], [-0.049, 7.512, 17.069], [2.935, 7.436, 17.17], [-4.494, 4.77, 17.213], [4.849, 4.715, 17.326], [-1.296, 4.73, 17.506], [1.695, 8.783, 19.466], [-1.342, 8.754, 19.454], [-3.051, 3.136, 19.397], [0.263, 3.112, 19.415], [3.246, 3.159, 19.348], [-6.117, 6.146, 19.724], [6.521, 6.157, 19.59], [-2.973, 6.217, 19.52], [0.289, 6.119, 19.726], [3.3, 6.119, 19.827], [-4.51, 4.449, 21.797], [0.168, 9.982, 21.932], [-1.407, 4.453, 21.728], [1.743, 4.406, 21.86], [4.928, 4.454, 21.78], [-4.503, 7.414, 22.149], [0.168, 1.836, 22.244], [-1.389, 7.404, 22.198], [1.763, 7.407, 22.207], [4.917, 7.414, 22.241]]}}], "notes_on_the_results": {"notes": ["in cell 1 the two interfaces together are rich in the semiconductor's anions, as the search could choose among a face's endings and add atoms; a real contact with fewer to draw on could have another barrier", "in all of its cells the two crystals have mixed, so the interface isn't abrupt: the barrier there is that of the mixed layer found, and not of the contact's own crystal and face, and the interface energy includes the heat of that reaction, as far as this thin cell and short search let it go", "the search could add or remove atoms at the chemical potentials given, as if from a reservoir, and the interface energy includes what that gained; had the two crystals been their only source, with pure elements left over or the alloy's proportions shifted, the same cells would give −0.66 J/m², or less if those elements reacted in turn"]}, "run_times": ["structure search with the learned potential PET-MAD, 6 runs (130 to 236 atoms): 612 to 1,145 s each on 16 vCPUs (AMD EPYC).", "r²SCAN relaxation in our DFT code, 2 runs (130 to 162 atoms): 460 to 677 s each on 16 vCPUs (AMD EPYC, Intel Xeon).", "r²SCAN single point in our DFT code (130 atoms): 2,110 s on 16 vCPUs (Intel Xeon).", "r²SCAN relaxation in our DFT code, 2 runs (205 to 221 atoms): 355 to 459 s each on 60 vCPUs (AMD EPYC).", "r²SCAN single point in our DFT code, 3 runs (162 to 221 atoms): 348 to 395 s each on 60 vCPUs (AMD EPYC, Intel Xeon)."]}